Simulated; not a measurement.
{"formula": "BiI3", "space_group": "P-31m", "property": "lattice thermal conductivity", "of": {"temperature_K": 300}, "method": {"name": "the phonons' Boltzmann equation with three-phonon, four-phonon and isotope scattering, and wave-like tunnelling between branches, on forces from r²SCAN+rVV10", "program": "The DFT code, phono3py 4.13 and FourPhonon 1.3, with our own scripts for the force constants", "known_error": "In our test of r²SCAN+rVV10 near 300 K on 14 crystals of layers or chains, and none of molecules, it was typically a factor of 1.4 from the measured value, and mostly too high."}, "notes": ["The conductivity is a mean over directions, for the perfect lattice as it is at 0 K, whether or not that survives to this temperature.", "The force constants were fitted to the forces in 108 randomly displaced supercells, with Born charges found by perturbation theory with r²SCAN.", "Across weak bonds the value is the least sure: in three layered crystals, other random supercells moved it by 11 to 24%, and the ratio of the best direction to the worst by up to 37%.", "The strongest bonds set the cubic forces' share, which says little of a loosely held atom.", "The carriers' medians are weighted by the heat that each mode carries, and that of the free path needn't be the product of the other two. These medians follow whichever modes still carry the heat, so more scattering can raise them.", "Branches are counted from the lowest at each wavevector.", "The phonons' mesh has 1,331 wavevectors, and a listed mode's share of the heat is that of all its equivalent wavevectors together. The modes nearest Γ also stand for the longer waves that the mesh misses, so their shares, and those of the lowest frequencies, depend on the mesh.", "Tunnelling between branches is in the conductivity, and is left out of the shares of the heat and of the medians.", "Wavevectors q are in the reciprocal axes of the conventional cell.", "The vibrations are calculated without spin–orbit coupling, which can shift them with such heavy atoms.", "The remaining notes are on the crystal's structure and ground state.", "Without spin–orbit coupling, the gap in r²SCAN+rVV10 of a compound of Pb, Bi or Po can be far wider than the real one, as it is in PbTe and Bi₂Te₃.", "With spin–orbit coupling a gap in r²SCAN+rVV10 is usually too narrow, so it needn't be nearer the real one than the gap without."], "caution": "Some of these results are doubtful; see the notes after them.", "values": {"conductivity_W_per_m_K": 0.53, "conductivity_by_axis_W_per_m_K": {"a": 0.59, "b": 0.59, "c": 0.42}, "isotopically_pure_conductivity_W_per_m_K": 0.53, "conductivity_in_100_nm_grains_W_per_m_K": 0.46, "conductivity_by_axis_within_one_100_nm_grain_W_per_m_K": {"a": 0.5, "b": 0.5, "c": 0.37}, "frequency_below_which_heat_is_carried_in_100_nm_grains_cm-1": {"50%": 23, "90%": 85}, "percent_of_heat_by_the_lowest_three_branches_in_100_nm_grains": 64, "lattice_thermal_diffusivity_mm2_per_s": 0.56, "isochoric_heat_capacity_MJ_per_m3_K": 0.95, "heat_carriers": {"median_free_path_nm": 10, "median_speed_km_per_s": 0.94, "median_lifetime_ps": 9.6, "percent_of_heat_capacity_that_carries_half_the_heat": 2.5}, "frequency_below_which_heat_is_carried_cm-1": {"50%": 20, "90%": 52}, "percent_of_heat_by_frequency_cm-1": {"0 to 20": 50, "20 to 40": 29, "40 to 60": 12, "60 to 80": 0, "80 to 100": 2, "100 to 120": 2, "120 to 140": 4, "over 140": 1}, "percent_of_heat_by_branch": {"1": 21, "2": 23, "3": 25, "4": 5, "5": 2, "6": 3, "7 to 24": 20}, "modes_that_carry_the_most_heat": [{"branch": 3, "at": "q = (1/11, 0, 0)", "equivalent_wavevectors": 6, "frequency_cm-1": 10, "speed_km_per_s": 2.0, "lifetime_ps": 42, "percent_of_heat": 3.8}, {"branch": 1, "at": "q = (1/11, 0, 1/11)", "equivalent_wavevectors": 12, "frequency_cm-1": 7, "speed_km_per_s": 1.2, "lifetime_ps": 51, "percent_of_heat": 3.0}, {"branch": 3, "at": "q = (1/11, 0, 1/11)", "equivalent_wavevectors": 12, "frequency_cm-1": 11, "speed_km_per_s": 1.8, "lifetime_ps": 22, "percent_of_heat": 2.7}, {"branch": 2, "at": "q = (1/11, 0, 1/11)", "equivalent_wavevectors": 12, "frequency_cm-1": 7, "speed_km_per_s": 1.2, "lifetime_ps": 53, "percent_of_heat": 2.7}, {"branch": 2, "at": "q = (1/11, 0, 0)", "equivalent_wavevectors": 6, "frequency_cm-1": 6, "speed_km_per_s": 1.3, "lifetime_ps": 70, "percent_of_heat": 2.4}, {"branch": 3, "at": "q = (0, 0, 1/11)", "equivalent_wavevectors": 2, "frequency_cm-1": 8, "speed_km_per_s": 1.8, "lifetime_ps": 62, "percent_of_heat": 1.4}, {"branch": 3, "at": "q = (2/11, 0, 1/11)", "equivalent_wavevectors": 12, "frequency_cm-1": 19, "speed_km_per_s": 1.8, "lifetime_ps": 13, "percent_of_heat": 1.2}, {"branch": 3, "at": "q = (1/11, 1/11, 0)", "equivalent_wavevectors": 6, "frequency_cm-1": 16, "speed_km_per_s": 1.9, "lifetime_ps": 18, "percent_of_heat": 1.0}], "heat_capacity_weighted_anharmonic_linewidth_percent_of_frequency": 4.1, "cubic_forces_at_classical_thermal_displacements_percent_of_harmonic": 23, "four_phonon_percent_of_heat_carrying_phonons_scattering": 14, "tunnelling_percent_of_conductivity": 14}, "structure": {"cell": {"a": 7.532, "c": 7.001}, "sites": [["Bi", "2c", "1/3", "2/3", 0], ["I", "6k", 0.3336, 0, 0.2572]], "relaxed_in": "r²SCAN+rVV10", "starting_structure": "a calculated one from the Materials Project"}, "ground_state": {"method": "r²SCAN+rVV10", "program": "dft", "energy_above_hull_meV_per_atom": 0, "magnetic_order": "none"}, "notes_on_the_results": {"notes": ["The conductivity would be 16% higher without four-phonon scattering, and 3% lower in the relaxation-time approximation.", "Our own correction for the longest sound waves, which phono3py's mesh samples poorly, gives 7% of the conductivity.", "The grains' walls are taken to scatter every phonon. The conductivity in grains includes 0.07 W/(m K) of tunnelling, which was calculated again with the walls' scattering added to the modes' widths. The values by axis within one grain include tunnelling.", "Tunnelling isn't calculated again for the mean values without four-phonon scattering and with one isotope of each element, but is held at 0.07 W/(m K).", "By the fitted force constants, the lowest optical mode at Γ is 34 cm⁻¹, with 71% of its kinetic energy on Bi and 29% on I; and the lowest mode of the waves that double the cell, at A, is 14 cm⁻¹, moving the atoms mostly perpendicular to c, with 60% of its kinetic energy on I and 40% on Bi. Under 40 cm⁻¹ the fit can be off by tens of cm⁻¹, and can hide a weak instability. A mode can be low because its atoms are heavy, so these shares needn't show which atom is held most loosely.", "At 300 K its phonons are strongly damped. Heat then also shifts their frequencies, which is left out, and can change the value by a third or more.", "A separate calculation of its harmonic spectrum, by frozen waves, found no imaginary mode at its own wavevectors."]}, "run_times": {"this_property": ["Drawing of randomly displaced supercells: 1 s on 4 vCPUs (AMD EPYC).", "r²SCAN+rVV10 single point, 46 runs: from 15 s (24 atoms, 2 k-points) to 33 s (40 atoms, 2 k-points) on 4 vCPUs (AMD EPYC), summing to 17 min.", "r²SCAN+rVV10 single point, 66 runs: from 7 s (32 atoms, 4 k-points) to 20 s (40 atoms, 2×2×2 k-mesh) on 16 vCPUs (AMD EPYC), summing to 12 min.", "r²SCAN DFPT permittivity and Born charges with their ground state (8 atoms, 4×4×4 k-mesh, further k-points of its own for the field's response): 29 s on 16 vCPUs (AMD EPYC).", "phono3py and FourPhonon, phonon Boltzmann transport with three-phonon scattering and randomly sampled four-phonon processes, after a fit of force constants to given forces (8 atoms, 1,331 three-phonon q-points): 4.4 min on 16 vCPUs (AMD EPYC).", "Together these used 5.7 vCPU-hours."]}}